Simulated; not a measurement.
{"material": "amorphous SiO₂/largely crystalline HfO₂ with an oxide layer of 50% Ce and 50% W", "family": "dipole layers between amorphous silica and largely crystalline hafnia", "design": {"dopant": "Ce", "codopant": "W", "share": 50}, "added_cations_1e14_per_cm2": {"Ce": 3.63, "W": 3.63}, "method": "Learned potentials made this structure. NEP89 quenched the two films, and PET-MAD relaxed them, and then, with every mass set to 25 u, melted the middle of the stack at 5000 K, held it at 3200 K for 4.5 ps, cooled it to 1400 K in 9 ps and then to 100 K, and relaxed it. r²SCAN at 500 eV (PAW, Γ point, dipole correction) then relaxed it for up to 12 steps, towards 0.12 eV/Å. Atoms tagged 0 stayed where the potentials put them, and those tagged 2 moved as one body. The undoped stacks' and crystalline oxides' values were calculated beforehand in the DFT code, with the same PAW files. A threshold shift is the vacuum step of a blank, which is the same stack with a layer of HfO₂, less this stack's.", "check_against_measurements": "This method missed its check: for six elements, differences between mean shifts were 0.32 V off, where 0.25 was allowed and predicting no change gives 0.44. That supports a large change's direction, and not its size. The other quantities are unchecked. No measured shift was compared for Ce. No measured shift was compared for W.", "limits": "There is no silicon channel, gate metal or fixed charge, and the layer was put at the interface by hand. The potentials have no explicit long-range electrostatics. PET-MAD's energies favour large dipoles more than r²SCAN's do, so it probably exaggerates differences between layers. The slab's free faces can set its gap. The melt's height is fixed by an assumed volume for each oxide, which the added thickness mostly repeats.", "note": "This is one small glass. Its step scatters from glass to glass by 0.6 to 1.2 V, depending on the layer, so only the mean of many is a prediction. A state's shares are as the DFT code divides it among the atoms, and another division would give other shares.", "zero_of_the_shifts": "The blank only adds HfO₂ to HfO₂, which should shift nothing, yet its vacuum step lies 0.26 ± 0.05 V from that of the stack with no layer, for an unknown cause. So the zero of these shifts is unsure by about that much, and those from the blank were mostly more negative than the measured ones.", "threshold_shift_of_all_cells_V": {"mean": -0.465, "standard_error": 0.059, "cells": 124, "mean_from_the_stack_with_no_layer": -0.196}, "r2SCAN": {"vacuum_step_hafnia_less_silica_eV": -0.734, "slab_gap_eV": 1.395, "highest_filled_state_shares": {"O": 0.95, "Si": 0.0, "Hf": 0.04, "W": 0.0, "Ce": 0.01}, "lowest_empty_state_shares": {"O": 0.03, "Si": 0.0, "Hf": 0.0, "W": 0.0, "Ce": 0.97}, "threshold_shift_V": -0.962, "largest_force_left_eV_per_angstrom": 0.079, "dopants": {"Ce": {"effective_coordination_number": 5.44, "oxygen_bond_angstrom": 2.242, "share_of_its_oxygens_on_Si": 0.08, "share_of_its_oxygens_on_Hf": 0.58}, "W": {"effective_coordination_number": 4.37, "oxygen_bond_angstrom": 1.831, "share_of_its_oxygens_on_Si": 0.0, "share_of_its_oxygens_on_Hf": 0.58}}, "Si_O_Si_bridges": 47, "oxygens_on_one_Si": 2, "O_O_bonds": 0}, "structure_from_the_learned_potentials": {"cell_angstrom": [10.5, 10.5, 30.0], "elements": "O O O O O Si Si O O O O O O O Si O O Si O O O Si Si Si Si O O Si O O O Si O Si O O O O O O O Si O O O Si O Si O O Si Si O O Si O Si O O Si Si O O O Si O Si O O Si O Si O O O O Hf Hf O Hf Hf O O O O O O O O Hf O O Hf Hf O Hf O Hf Hf O O O Hf O Hf Hf O Hf O Hf O O O O Hf O Hf Hf O Hf O Hf O Hf O O O O O O O O O O O O O O O Hf Hf Hf O O O O W O O O Ce O O O O W Ce O O W W O O O O Ce Ce O O O O O", "tags": "0001000011000001111000010111010011111001001001101011111011010011100111102112122122111112222121222111112112221121221212221112111222121122212121121111111111111111111111111111", "positions_angstrom": [[8.595, 2.858, 5.121], [7.49, 2.323, 7.432], [4.572, 2.184, 7.716], [4.217, 6.433, 12.073], [8.938, 7.068, 8.373], [7.246, 3.088, 6.023], [4.482, 1.883, 6.127], [7.182, 4.684, 6.305], [7.36, 2.852, 11.34], [6.005, 1.245, 9.733], [0.291, 10.341, 7.786], [3.583, 8.041, 5.67], [9.866, 8.601, 6.08], [5.073, 6.066, 6.234], [10.054, 2.414, 5.724], [10.015, 4.377, 11.503], [1.774, 5.579, 11.967], [5.007, 2.418, 9.214], [3.724, 2.391, 10.2], [5.875, 2.416, 5.443], [7.478, 7.368, 6.271], [3.532, 6.531, 6.274], [8.811, 2.454, 8.354], [4.473, 8.001, 11.748], [6.568, 6.095, 6.808], [8.589, 3.772, 9.211], [1.687, 8.147, 9.816], [3.79, 2.282, 11.824], [2.935, 6.519, 7.794], [3.38, 5.079, 9.935], [10.207, 0.818, 5.386], [3.209, 9.513, 6.257], [3.663, 3.816, 12.322], [0.463, 8.5, 10.835], [0.988, 9.583, 11.985], [2.67, 1.232, 12.411], [9.028, 1.16, 9.284], [2.65, 5.409, 5.46], [6.499, 6.269, 8.429], [5.867, 3.793, 9.442], [4.184, 0.282, 5.882], [2.167, 3.931, 6.001], [0.904, 5.486, 9.46], [8.343, 9.506, 7.898], [10.048, 2.59, 7.334], [7.676, 6.797, 9.46], [5.233, 1.642, 12.232], [9.527, 10.202, 8.796], [7.576, 5.574, 10.577], [0.786, 3.398, 5.298], [3.284, 5.212, 11.567], [2.5, 10.216, 11.842], [9.845, 9.369, 10.099], [2.846, 10.355, 10.254], [0.443, 5.584, 11.03], [2.064, 4.099, 7.635], [3.037, 8.974, 9.415], [3.453, 9.059, 12.463], [1.741, 9.798, 5.662], [7.307, 4.033, 10.149], [8.673, 8.107, 7.104], [3.147, 9.31, 7.86], [10.319, 7.09, 11.266], [5.915, 8.372, 12.326], [7.343, 8.904, 11.798], [3.262, 2.797, 5.596], [2.335, 5.307, 8.706], [4.3, 8.211, 10.116], [7.496, 8.126, 10.356], [6.514, 1.386, 11.265], [8.477, 8.766, 12.92], [0.245, 10.005, 6.196], [3.941, 2.733, 24.812], [4.349, 3.562, 18.688], [2.518, 9.496, 20.98], [1.499, 2.732, 24.872], [3.725, 7.797, 20.556], [2.648, 4.481, 24.447], [9.148, 7.981, 22.858], [6.329, 9.799, 19.258], [0.06, 6.231, 23.348], [9.189, 9.736, 24.808], [10.379, 6.48, 21.305], [8.706, 7.554, 16.029], [2.807, 2.593, 20.794], [10.345, 9.704, 21.246], [10.07, 0.52, 19.099], [9.188, 2.736, 24.811], [6.747, 2.733, 24.865], [2.647, 0.981, 24.446], [6.428, 0.984, 23.047], [1.683, 3.584, 17.08], [7.894, 4.483, 24.439], [3.769, 4.577, 20.599], [1.499, 9.73, 24.871], [0.062, 2.733, 23.342], [9.151, 0.99, 22.854], [1.006, 9.553, 19.575], [3.602, 0.699, 20.694], [2.578, 6.238, 21.13], [6.937, 4.596, 19.059], [5.332, 6.006, 21.265], [2.648, 7.98, 24.448], [9.079, 5.86, 13.672], [7.155, 4.727, 21.044], [5.31, 6.234, 23.338], [6.424, 4.484, 23.048], [7.895, 7.982, 24.44], [7.948, 6.447, 20.5], [6.194, 2.672, 19.133], [3.9, 0.984, 22.86], [5.274, 8.714, 16.244], [6.748, 6.234, 24.864], [3.941, 9.736, 24.818], [8.95, 8.086, 20.866], [3.899, 7.987, 22.861], [3.304, 4.759, 17.493], [7.897, 0.984, 24.438], [1.176, 0.982, 23.056], [0.063, 9.731, 23.341], [5.393, 3.262, 21.076], [8.875, 1.105, 20.695], [4.399, 8.787, 18.753], [5.31, 2.733, 23.339], [8.252, 4.779, 16.456], [7.552, 1.132, 18.939], [2.205, 0.654, 19.116], [1.174, 4.484, 23.061], [1.501, 6.231, 24.879], [3.944, 6.234, 24.815], [2.022, 7.85, 19.155], [6.749, 9.734, 24.866], [10.45, 2.42, 21.068], [7.756, 9.734, 20.708], [9.146, 4.489, 22.856], [3.897, 4.487, 22.858], [9.189, 6.232, 24.819], [9.985, 7.978, 19.152], [1.176, 7.978, 23.059], [10.263, 4.034, 16.638], [5.31, 9.734, 23.342], [0.915, 6.28, 19.694], [5.101, 9.591, 21.13], [6.426, 7.984, 23.049], [9.58, 2.379, 17.543], [6.15, 6.094, 16.754], [9.877, 6.901, 14.875], [6.531, 7.744, 18.669], [6.835, 3.844, 14.351], [4.118, 6.114, 19.014], [9.59, 10.264, 14.098], [0.312, 8.282, 14.261], [5.052, 0.937, 19.316], [10.09, 5.253, 18.424], [7.272, 0.038, 11.602], [4.908, 7.514, 17.4], [1.132, 2.536, 19.269], [3.463, 6.686, 16.656], [4.569, 4.277, 15.943], [6.403, 4.244, 16.01], [8.905, 0.55, 17.238], [8.179, 0.856, 15.633], [6.491, 2.782, 17.023], [10.18, 3.327, 14.785], [9.453, 1.378, 12.992], [8.111, 6.393, 18.069], [8.985, 3.56, 13.204], [7.794, 2.805, 20.776], [2.028, 4.603, 19.327], [10.315, 10.257, 16.5], [0.492, 5.873, 15.806], [7.897, 9.627, 17.763]]}, "structure_after_r2SCAN": {"cell_angstrom": [10.5, 10.5, 30.0], "elements": "O O O O O Si Si O O O O O O O Si O O Si O O O Si Si Si Si O O Si O O O Si O Si O O O O O O O Si O O O Si O Si O O Si Si O O Si O Si O O Si Si O O O Si O Si O O Si O Si O O O O Hf Hf O Hf Hf O O O O O O O O Hf O O Hf Hf O Hf O Hf Hf O O O Hf O Hf Hf O Hf O Hf O O O O Hf O Hf Hf O Hf O Hf O Hf O O O O O O O O O O O O O O O Hf Hf Hf O O O O W O O O Ce O O O O W Ce O O W W O O O O Ce Ce O O O O O", "tags": "0001000011000001111000010111010011111001001001101011111011010011100111102112122122111112222121222111112112221121221212221112111222121122212121121111111111111111111111111111", "positions_angstrom": [[8.595, 2.858, 5.121], [7.49, 2.323, 7.432], [4.572, 2.184, 7.716], [4.264, 6.45, 12.028], [8.938, 7.068, 8.373], [7.246, 3.088, 6.023], [4.482, 1.883, 6.127], [7.182, 4.684, 6.305], [7.465, 2.825, 11.363], [6.056, 1.239, 9.734], [0.291, 10.341, 7.786], [3.583, 8.041, 5.67], [9.866, 8.601, 6.08], [5.073, 6.066, 6.234], [10.054, 2.414, 5.724], [10.074, 4.343, 11.468], [1.82, 5.562, 11.96], [5.056, 2.412, 9.212], [3.775, 2.378, 10.201], [5.875, 2.416, 5.443], [7.478, 7.368, 6.271], [3.532, 6.531, 6.274], [8.811, 2.454, 8.354], [4.554, 8.014, 11.728], [6.568, 6.095, 6.808], [8.62, 3.775, 9.208], [1.755, 8.135, 9.841], [3.86, 2.288, 11.824], [2.935, 6.519, 7.794], [3.399, 5.065, 9.915], [10.207, 0.818, 5.386], [3.209, 9.513, 6.257], [3.735, 3.828, 12.307], [0.516, 8.493, 10.837], [1.068, 9.549, 12.008], [2.736, 1.234, 12.413], [9.022, 1.157, 9.282], [2.65, 5.409, 5.46], [6.499, 6.269, 8.429], [5.928, 3.776, 9.483], [4.184, 0.282, 5.882], [2.167, 3.931, 6.001], [0.915, 5.509, 9.456], [8.343, 9.506, 7.898], [10.048, 2.59, 7.334], [7.683, 6.788, 9.458], [5.302, 1.651, 12.23], [9.527, 10.202, 8.796], [7.615, 5.578, 10.58], [0.786, 3.398, 5.298], [3.336, 5.217, 11.546], [2.569, 10.222, 11.836], [9.912, 9.379, 10.094], [2.874, 10.364, 10.246], [0.479, 5.581, 11.032], [2.064, 4.099, 7.635], [3.086, 8.98, 9.418], [3.546, 9.084, 12.448], [1.741, 9.798, 5.662], [7.373, 4.022, 10.196], [8.673, 8.107, 7.104], [3.147, 9.31, 7.86], [10.366, 7.088, 11.276], [5.997, 8.361, 12.325], [7.418, 8.904, 11.783], [3.262, 2.797, 5.596], [2.335, 5.307, 8.706], [4.38, 8.253, 10.099], [7.534, 8.135, 10.333], [6.584, 1.388, 11.264], [8.597, 8.736, 12.857], [0.245, 10.005, 6.196], [4.468, 2.24, 24.894], [4.922, 3.12, 18.765], [3.055, 9.01, 21.057], [2.026, 2.239, 24.955], [4.287, 7.31, 20.622], [3.176, 3.989, 24.529], [9.676, 7.488, 22.94], [6.89, 9.33, 19.31], [0.587, 5.738, 23.43], [9.716, 9.244, 24.891], [10.929, 5.991, 21.373], [9.165, 7.122, 16.229], [3.357, 2.108, 20.838], [10.876, 9.228, 21.315], [10.603, 0.017, 19.127], [9.716, 2.243, 24.893], [7.274, 2.241, 24.948], [3.174, 0.488, 24.528], [6.955, 0.491, 23.13], [2.243, 3.176, 17.102], [8.422, 3.99, 24.522], [4.314, 4.095, 20.685], [2.026, 9.237, 24.954], [0.589, 2.24, 23.425], [9.678, 0.497, 22.937], [1.555, 9.066, 19.652], [4.14, 0.209, 20.77], [3.119, 5.761, 21.2], [7.555, 4.072, 19.179], [5.878, 5.509, 21.35], [3.175, 7.487, 24.531], [9.44, 5.57, 13.823], [7.729, 4.218, 21.173], [5.837, 5.741, 23.42], [6.951, 3.991, 23.131], [8.422, 7.49, 24.523], [8.498, 5.947, 20.59], [6.729, 2.192, 19.237], [4.428, 0.491, 22.943], [5.893, 8.19, 16.274], [7.275, 5.741, 24.946], [4.468, 9.243, 24.9], [9.494, 7.593, 20.953], [4.426, 7.495, 22.944], [3.867, 4.317, 17.577], [8.425, 0.491, 24.52], [1.704, 0.49, 23.139], [0.59, 9.238, 23.424], [5.943, 2.783, 21.157], [9.433, 0.614, 20.778], [4.953, 8.329, 18.793], [5.838, 2.24, 23.422], [8.801, 4.276, 16.512], [8.152, 0.715, 19.029], [2.754, 0.161, 19.187], [1.702, 3.991, 23.143], [2.028, 5.738, 24.961], [4.471, 5.741, 24.897], [2.572, 7.374, 19.219], [7.276, 9.241, 24.948], [11.004, 1.915, 21.098], [8.306, 9.238, 20.742], [9.673, 3.996, 22.938], [4.424, 3.994, 22.941], [9.716, 5.74, 24.902], [10.515, 7.478, 19.232], [1.703, 7.485, 23.142], [10.84, 3.619, 16.616], [5.837, 9.241, 23.425], [1.478, 5.803, 19.768], [5.633, 9.088, 21.194], [6.953, 7.492, 23.132], [10.238, 1.968, 17.606], [6.682, 5.554, 16.898], [10.307, 6.568, 15.007], [7.115, 7.301, 18.73], [7.313, 3.383, 14.412], [4.683, 5.67, 19.103], [9.849, 10.025, 14.091], [0.524, 8.025, 14.269], [5.614, 0.457, 19.412], [10.676, 4.777, 18.456], [7.331, 0.031, 11.593], [5.479, 7.051, 17.473], [1.677, 2.061, 19.285], [4.039, 6.22, 16.725], [5.097, 3.763, 16.026], [6.918, 3.761, 16.098], [9.454, 0.157, 17.319], [8.712, 0.597, 15.717], [7.03, 2.312, 17.119], [10.718, 3.008, 14.722], [9.67, 1.148, 12.944], [8.67, 5.843, 18.206], [9.364, 3.296, 13.236], [8.335, 2.292, 20.949], [2.594, 4.127, 19.382], [10.798, 9.838, 16.504], [1.005, 5.538, 15.839], [8.361, 9.272, 17.725]]}, "run_times": ["melt and quench of 2 cells with the learned potential PET-MAD, 64 runs (172 atoms): 3,196 to 5,453 s each on 4 vCPUs (AMD EPYC).", "r²SCAN relaxation, 128 runs (172 atoms): 432 to 8,788 s each on 16 vCPUs (AMD EPYC, Intel Xeon).", "HSE06 single point, 4 runs (172 atoms): 599 to 1,943 s each on 16 vCPUs (AMD EPYC, Intel Xeon)."]}